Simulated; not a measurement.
{"formula": "IrAl3", "space_group": "P6_3/mmc", "property": "surface energy and work function", "of": {"face": "(1 0 -1 0)", "termination": "half a plane of Al, with IrAl2 at 1.23 Å beneath it as cut"}, "method": {"name": "r²SCAN on a slab", "program": "dft", "known_error": "In our r²SCAN tests, work functions were 0.2 eV too low on average and up to 0.7 (37 faces of 16 crystals), and five elements' mean surface energies within 21% of measurement; compounds' are untested."}, "notes": ["The surface stress is rough: in our test on one face of a metal, it went from 0.8 to 1.9 N/m with the mesh and the thickness.", "The cut leaves half of one plane on each side, and a face that ends in a whole plane can have very different values.", "The cut breaks 30.2 Al–Al (2.76 to 2.80 Å) and 18.1 Ir–Al (2.47 to 2.80 Å) bonds per nm², for the two new faces together.", "The slab is bare and stoichiometric. A learned potential (PET-OMat) chose its cut and starting positions, from which r²SCAN relaxed it. A reconstruction may have been missed, and no other thickness was tried.", "The values leave out spin–orbit coupling."], "values": {"surface_energy_J_per_m2": 1.27, "work_function_eV": 3.73, "tensile_surface_stress_averaged_over_directions_N_per_m": 2.6, "outer_atoms_move_out_from_slab_middle_A": {"Al": -0.07}}, "structure": {"cell": {"a": 4.271, "c": 7.743}, "sites": [["Ir", "2c", "1/3", "2/3", 0.25], ["Al", "2b", 0, 0, 0.25], ["Al", "4f", "1/3", "2/3", 0.5798]], "relaxed_in": "r²SCAN", "starting_structure": "a calculated one from the Materials Project", "slab": {"atoms": 24, "thickness_A": 11.1, "surface_cell": {"a": 4.27, "b": 7.74, "gamma": 90.0}}}, "ground_state": {"method": "r²SCAN", "program": "dft", "energy_above_hull_meV_per_atom": 0, "magnetic_order": "none"}, "run_times": {"this_property": ["The learned potential PET-OMat, first guess at the structure, which DFT may not use (8 atoms): 19 s on 4 vCPUs (Intel Xeon).", "The learned potential PET-OMat, screening and relaxations of candidate slabs, 3 runs (at most 112 atoms): from 26 s (1 face) to 2.1 min (13 faces) on 16 vCPUs (Intel Xeon), summing to 3.3 min.", "r²SCAN relaxation in a fixed cell, 3 runs (cell with vacuum): from 11 s (16 atoms, 81 k-points, 5 steps) to 2.1 min (32 atoms, 45 k-points, 8 steps) on 16 vCPUs (AMD EPYC), summing to 2.8 min.", "r²SCAN single point, 4 runs: from 9 s (8 atoms, 1,521 k-points) to 63 s (8 atoms, 1,820 k-points) on 4 vCPUs (AMD EPYC), summing to 2.1 min.", "r²SCAN single point, 2 runs (91 k-points, cell with vacuum): 16 s (24 atoms) and 68 s (32 atoms) on 16 vCPUs.", "Together these used 2.2 vCPU-hours.", "These runs were for 3 cuts of its faces together."]}}